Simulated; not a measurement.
{"formula": "SrMgSn(PO4)2", "space_group": "P-1", "property": "electric field gradients and quadrupole couplings", "method": {"name": "r²SCAN", "program": "dft", "known_error": "In our tests on 74 crystals, 83 quadrupole couplings of various elements lay typically 10% from the measured ones, and within 25% four times in five, though small ones can be far off."}, "notes": ["The gradients are for atoms at rest. Vzz is the tensor's principal value of largest size. A coupling is the size of eQVzz/h, for the isotope's tabulated quadrupole moment Q (Stone, IAEA, INDC(NDS)-0833, 2021). A site's number counts its element's sites in the structure's order.", "Spin–orbit coupling is left out, which can move the gradients at and beside Sn. In our tests it moved some heavy elements' by next to nothing, and Bi's in Bi₂Se₃ by over half.", "The remaining notes are on the crystal's structure and ground state.", "The gap in r²SCAN is typically 20 to 30% too narrow, by our tests."], "caution": "Some of these results are doubtful; see the notes after them.", "values": {"sites": {"Sr": {"Vzz_1e21_V_per_m2": 8.56, "asymmetry": 0.82, "isotope": "87Sr", "quadrupole_coupling_size_MHz": 63.2, "highest_NQR_line_MHz": 9.93}, "Mg": {"Vzz_1e21_V_per_m2": 2.17, "asymmetry": 0.61, "Vzz_axis": "at 70° to its shortest bond (to O)", "isotope": "25Mg", "quadrupole_coupling_size_MHz": 10.5, "highest_NQR_line_MHz": 2.95}, "Sn": {"Vzz_1e21_V_per_m2": -25.1, "asymmetry": 0.18}, "P1": {"Vzz_1e21_V_per_m2": -2.33, "asymmetry": 0.78}, "P2": {"Vzz_1e21_V_per_m2": 3.14, "asymmetry": 0.73}, "O1": {"Vzz_1e21_V_per_m2": 8.48, "asymmetry": 0.41, "isotope": "17O", "quadrupole_coupling_size_MHz": 5.25, "highest_NQR_line_MHz": 1.53}, "O2": {"Vzz_1e21_V_per_m2": 7.9, "asymmetry": 0.12, "isotope": "17O", "quadrupole_coupling_size_MHz": 4.89, "highest_NQR_line_MHz": 1.46}, "O3": {"Vzz_1e21_V_per_m2": 9.46, "asymmetry": 0.39, "isotope": "17O", "quadrupole_coupling_size_MHz": 5.86, "highest_NQR_line_MHz": 1.71}, "O4": {"Vzz_1e21_V_per_m2": 8.13, "asymmetry": 0.62, "isotope": "17O", "quadrupole_coupling_size_MHz": 5.03, "highest_NQR_line_MHz": 1.42}, "O5": {"Vzz_1e21_V_per_m2": 8.37, "asymmetry": 0.23, "isotope": "17O", "quadrupole_coupling_size_MHz": 5.18, "highest_NQR_line_MHz": 1.54}, "O6": {"Vzz_1e21_V_per_m2": 7.59, "asymmetry": 0.19, "isotope": "17O", "quadrupole_coupling_size_MHz": 4.7, "highest_NQR_line_MHz": 1.4}, "O7": {"Vzz_1e21_V_per_m2": 8.98, "asymmetry": 0.29, "isotope": "17O", "quadrupole_coupling_size_MHz": 5.56, "highest_NQR_line_MHz": 1.64}, "O8": {"Vzz_1e21_V_per_m2": 8.05, "asymmetry": 0.69, "isotope": "17O", "quadrupole_coupling_size_MHz": 4.98, "highest_NQR_line_MHz": 1.39}}}, "structure": {"cell": {"a": 5.392, "b": 8.338, "c": 10.251, "alpha": 119.42, "beta": 107.34, "gamma": 87.21}, "sites": [["Sr", "2i", 0.107, 0.2461, 0.5052], ["Mg", "2i", 0.3831, 0.19, 0.8863], ["Sn", "2i", -0.0181, 0.716, 0.878], ["P", "2i", 0.1814, 0.7302, 0.246], ["P", "2i", 0.4484, 0.754, 0.7361], ["O", "2i", 0.0513, 0.2975, 0.8994], ["O", "2i", 0.1625, 0.9044, 0.3923], ["O", "2i", 0.1404, 0.567, 0.2745], ["O", "2i", 0.312, 0.2564, 0.3198], ["O", "2i", 0.3124, 0.9256, 0.7532], ["O", "2i", 0.2394, 0.5892, 0.6327], ["O", "2i", 0.4424, 0.7242, 0.2132], ["O", "2i", 0.5859, 0.7683, 0.9012]], "relaxed_in": "r²SCAN", "starting_structure": "a calculated one from the Materials Project"}, "ground_state": {"method": "r²SCAN", "program": "dft", "energy_above_hull_meV_per_atom": 46, "magnetic_order": "none"}, "notes_on_the_results": {"notes": ["Where the asymmetry is near 1, Vzz's sign and axis say little.", "The remaining notes are on the crystal's structure and ground state.", "The crystal's relaxation moved far from the starting structure."]}, "run_times": {"this_property": ["r²SCAN single point with electric field gradients (26 atoms, 112 k-points): 15 s on 16 vCPUs (AMD EPYC)."]}}